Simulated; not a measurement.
{"formula": "LuPd3", "space_group": "Pm-3m", "property": "relaxed structure and ground state", "method": {"name": "vdW-DF3-opt2", "program": "VASP 6.6.1", "in_general": "The crystal is relaxed with density functional theory in VASP, a plane-wave PAW code, using vdW-DF3-opt2, a nonlocal van der Waals functional, with spin. DFT starts from a learned potential's guess (PET-MAD or PET-OMat) where that lies near the starting structure, and from the starting structure too where the guess goes far. A few collinear magnetic orders are tried wherever a moment survives, and the relaxation keeps the starting symmetry unless such an order lowers it. All this is at 0 K, for perfectly ordered crystals, without zero-point energy, spin–orbit coupling or a Hubbard U. VASP gives the energies, forces and stresses, and our own optimiser moves the atoms and the cell, with the stress corrected for the finite cutoff."}, "structure": {"cell": {"a": 4.048}, "sites": [["Lu", "1a", 0, 0, 0], ["Pd", "3c", 0, 0.5, 0.5]], "relaxed_in": "vdW-DF3-opt2", "starting_structure": "a measured one from the Crystallography Open Database", "before_relaxation": {"space_group": "Pm-3m", "cell": {"a": 4.029}, "sites": [["Lu", "1a", 0, 0, 0], ["Pd", "3c", 0, 0.5, 0.5]]}}, "values": {"volume_Å3_per_atom": 16.59, "density_g_per_cm3": 12.37, "formation_energy_eV_per_atom": -0.904, "band_gap_eV": 0.0, "magnetic_order": "none"}, "measured": ["Measured at an unlisted temperature: a = 4.029 Å (Erdmann and Keller, Journal of Solid State Chemistry 7, 40, 1973; COD 1523562). The relaxed volume is 1.4% larger."], "notes_on_the_results": {"notes": ["Relaxed LuPd₃: space group Pm-3m, 4 atoms in the primitive cell, 16.59 Å³ per atom, 12.37 g/cm³", "Neighbours: Lu has 12 Pd at 2.86 Å [cuboctahedron]. Pd has 4 Lu at 2.86 Å and 8 Pd at 2.86 Å [cuboctahedron].", "Formation energy: −0.904 eV per atom, from hcp Lu (space group P6_3/mmc) and fcc Pd (space group Fm-3m, ferromagnetic in vdW-DF3-opt2, unlike the real metal).", "Magnetism: no moments. No lower state came from starting with parallel spins.", "Band gap (vdW-DF3-opt2): none, so it is a metal. The density of states at the Fermi level, averaged over about 0.1 eV, is 0.60 per eV per atom."]}, "run_times": {"this_calculation": ["VASP, vdW-DF3-opt2 single point, 3 runs (4 atoms, light settings): from 21 s (500 k-points) to 50 s (5×5×5 k-mesh, spin-polarised) on 16 vCPUs, summing to 1.9 min.", "The learned potential PET-OMat, finite-difference Hessian to precondition DFT's relaxation, 2 runs (4 atoms): 9 s each on 4 vCPUs (AMD EPYC).", "VASP, vdW-DF3-opt2 relaxation, 2 runs (4 atoms, 3 steps): 75 s (500 k-points) and 2.3 min (13×13×13 k-mesh) on 16 vCPUs (AMD EPYC).", "VASP, vdW-DF3-opt2 single point with band energies (4 atoms, 686 k-points, bands at 78 k-points): 44 s on 16 vCPUs (AMD EPYC).", "Together these used 1.7 vCPU-hours."]}}